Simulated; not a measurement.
{"material": "amorphous Al₇₂Si₁₂Hf₉Ta₇ oxide", "family": "amorphous high-κ oxides", "design": {"base": "Al", "second": "Hf", "second_percent": 9, "third": "Si", "third_percent": 12, "fourth": "Ta", "fourth_percent": 7, "nitrogen": 0}, "nominal_atomic_percent": {"Al": 26.92, "Hf": 3.36, "O": 62.62, "Si": 4.49, "Ta": 2.62}, "method": "One cell of this glass, which learned potentials quenched from the melt and DFT then relaxed. One cell's values scatter about the glass's. Springs kept the hot anions from pairing. So fast a quench leaves more disorder than a real glass has, and the composition may really crystallise or unmix. VASP then calculated the cells in r²SCAN+rVV10 at one k-point, without spin. A cell counts as relaxed if no force is over 0.15 eV/Å. A learned potential proposes how the ions follow a strain or a field, and directions in which it slides are pinned. That can leave one cell's modulus a fifth too high. The moduli are Voigt's averages, an upper bound. Neighbours are counted within 1.32 times the cation's usual distance to its three nearest anions, and their means are over the cations. The mean bond length averages each kind of bond's median. The formation energy is from the elements' crystals and molecules, whose runs had their own cutoff and k-meshes, with no correction. The electrons' responses are plain r²SCAN's. The spectrum is of independent electrons on a finer mesh, with the empty bands raised by HSE06's shift. Tauc's line is fitted where α is 30,000 to 200,000 per cm, and no gap is given where it ends well below the cells' lowest transitions. The index is at 633 nm, from ε∞ in a finite field, with that spectrum's dispersion.", "check_against_measurements": {"summary": "Against measurements on dense films and bulk glasses of oxides and oxynitrides, this method's mean error, and its root-mean-square error in a change, were: density 1% low and 5% (45 cases); Young's modulus 18% low and 21% (29 cases); index 1% high and 3% (34 cases); dielectric constant κ 3% low and 37% (76 cases); Tauc gap 13% low and 23% (31 cases, and 1 with no value). Over amorphous materials of all sorts, they were 1% high and 2% for 50 bond lengths, and 1% high and 13% for 53 coordination numbers. No formation energy or thermal conductivity was compared.", "properties": {"density": {"bar": "met", "least_change_taken_as_resolved": "12%"}, "Young's modulus": {"bar": "missed, with an error in a change of 21% (23% among films), against a bar of 11% and 64% for predicting no change", "least_change_taken_as_resolved": "26%"}, "refractive index": {"bar": "missed, with an error in a change of 4.1% among films, against a bar of 3.5% and 19% for predicting no change", "least_change_taken_as_resolved": "7%"}, "dielectric constant κ": {"bar": "missed, with an error in a change of 37% (45% among films), against a bar of 15% and 90% for predicting no change", "least_change_taken_as_resolved": "57%"}, "Tauc gap": {"bar": "missed, with an error in a change of 23%, against a bar of 9% and 39% for predicting no change", "least_change_taken_as_resolved": "26%"}, "mean bond length": {"bar": "missed, with an error in a change of 2.7% among films, against a bar of 2% and 22% for predicting no change", "least_change_taken_as_resolved": "4%"}, "mean coordination number": {"bar": "missed, with an error in a change of 13% (15% among films), against a bar of 10% and 69% for predicting no change", "least_change_taken_as_resolved": "17%"}}}, "atoms_in_the_cell": {"Al": 28, "Hf": 4, "O": 63, "Si": 4, "Ta": 2}, "density_g_per_cm3": 4.327, "youngs_modulus_gpa": 135.022, "mean_coordination": 4.737, "mean_bond_length_angstrom": 1.85, "formation_energy_ev_per_atom": -3.228, "bulk_modulus_gpa": 117.446, "shear_modulus_gpa": 51.598, "failures": [], "structure_from_the_learned_potential": {"cubic_cell_side_angstrom": 10.437, "positions_angstrom": {"Al": [[3.657, 9.309, 4.38], [3.111, 7.346, 2.039], [0.157, 7.977, 5.731], [0.016, 0.573, 6.565], [1.983, 0.001, 2.079], [3.92, 3.856, 5.16], [5.4, 6.828, 4.18], [10.098, 8.994, 0.558], [8.169, 6.963, 7.656], [9.323, 3.306, 1.672], [7.995, 2.581, 4.007], [6.696, 9.905, 4.024], [0.66, 9.544, 8.63], [4.647, 4.592, 2.147], [1.779, 4.819, 2.64], [9.692, 10.164, 3.421], [0.059, 3.793, 9.7], [9.103, 4.225, 6.819], [5.99, 8.094, 9.349], [0.503, 6.597, 8.923], [2.792, 5.375, 10.246], [7.461, 8.22, 1.978], [7.965, 5.496, 3.127], [10.364, 7.238, 2.922], [8.202, 6.063, 0.149], [5.075, 1.678, 3.635], [6.55, 4.647, 5.842], [3.245, 8.24, 9.238]], "Hf": [[5.642, 0.315, 0.324], [5.491, 2.15, 7.953], [3.519, 6.663, 6.71], [8.957, 1.382, 9.195]], "O": [[7.918, 3.79, 2.703], [2.37, 0.652, 0.558], [0.604, 0.936, 8.291], [9.535, 5.945, 3.602], [2.935, 9.022, 2.709], [7.656, 5.356, 7.086], [3.008, 4.555, 1.397], [9.859, 2.306, 0.285], [1.552, 6.593, 2.526], [9.446, 1.961, 3.053], [0.442, 9.289, 6.88], [8.083, 9.762, 2.815], [1.433, 6.647, 5.636], [6.555, 6.307, 9.604], [4.917, 3.564, 3.538], [6.803, 1.377, 4.055], [8.0, 3.455, 5.545], [9.13, 4.601, 0.389], [2.426, 9.765, 8.745], [2.689, 10.072, 5.587], [1.812, 1.288, 3.251], [0.737, 8.181, 9.851], [10.436, 8.599, 4.075], [4.417, 1.622, 9.645], [6.865, 8.885, 0.428], [5.682, 4.457, 0.798], [9.545, 9.96, 9.688], [4.617, 7.588, 8.12], [0.298, 9.963, 1.909], [4.804, 5.529, 5.565], [9.354, 7.774, 1.52], [7.041, 1.245, 9.655], [6.246, 8.201, 3.333], [2.148, 7.059, 8.21], [4.349, 6.284, 2.802], [8.701, 0.448, 7.275], [0.432, 3.751, 2.492], [4.122, 7.804, 5.093], [7.456, 9.39, 5.499], [9.096, 6.737, 9.179], [7.399, 6.41, 1.712], [4.118, 5.04, 9.158], [2.668, 4.652, 6.536], [6.369, 3.724, 8.821], [5.078, 1.173, 1.922], [1.048, 5.317, 10.022], [9.215, 7.33, 6.405], [1.368, 1.834, 5.955], [3.461, 1.56, 7.439], [0.175, 5.33, 7.54], [4.652, 9.193, 9.946], [3.183, 7.12, 0.293], [6.109, 0.413, 7.265], [5.375, 3.34, 6.322], [7.215, 8.529, 8.002], [0.082, 4.034, 5.524], [6.805, 5.724, 4.388], [9.413, 3.205, 8.276], [2.268, 3.986, 4.119], [3.761, 2.012, 4.944], [4.972, 10.342, 4.14], [1.701, 2.974, 9.45], [10.02, 0.752, 4.864]], "Si": [[2.869, 1.166, 5.978], [5.644, 4.853, 9.686], [7.376, 9.902, 6.983], [1.131, 5.111, 6.212]], "Ta": [[0.701, 2.479, 4.085], [2.503, 1.326, 9.274]]}}, "structure_relaxed_by_dft": {"cubic_cell_side_angstrom": 10.424, "positions_angstrom": {"Al": [[3.643, 9.289, 4.383], [3.112, 7.334, 2.035], [0.164, 7.971, 5.727], [0.009, 0.584, 6.56], [1.989, 0.003, 2.082], [3.916, 3.849, 5.157], [5.39, 6.821, 4.173], [10.089, 8.986, 0.564], [8.167, 6.956, 7.646], [9.313, 3.308, 1.665], [7.972, 2.582, 3.994], [6.679, 9.893, 4.016], [0.663, 9.539, 8.623], [4.643, 4.578, 2.146], [1.776, 4.814, 2.639], [9.674, 10.157, 3.415], [0.059, 3.799, 9.681], [9.09, 4.227, 6.806], [5.989, 8.091, 9.336], [0.506, 6.598, 8.913], [2.795, 5.358, 10.228], [7.441, 8.214, 1.973], [7.953, 5.49, 3.122], [10.354, 7.225, 2.918], [8.202, 6.074, 0.154], [5.058, 1.669, 3.639], [6.539, 4.643, 5.835], [3.246, 8.231, 9.225]], "Hf": [[5.631, 0.312, 0.326], [5.482, 2.14, 7.946], [3.528, 6.643, 6.713], [8.945, 1.389, 9.183]], "O": [[7.903, 3.788, 2.69], [2.349, 0.643, 0.554], [0.604, 0.944, 8.282], [9.528, 5.926, 3.593], [2.933, 9.006, 2.711], [7.639, 5.356, 7.078], [3.003, 4.54, 1.395], [9.846, 2.307, 0.286], [1.553, 6.585, 2.521], [9.429, 1.957, 3.04], [0.428, 9.285, 6.875], [8.07, 9.75, 2.806], [1.44, 6.642, 5.632], [6.556, 6.301, 9.593], [4.92, 3.554, 3.535], [6.793, 1.368, 4.041], [7.991, 3.457, 5.527], [9.125, 4.606, 0.387], [2.429, 9.758, 8.727], [2.669, 10.055, 5.582], [1.823, 1.286, 3.252], [0.743, 8.175, 9.844], [10.416, 8.587, 4.072], [4.413, 1.615, 9.639], [6.867, 8.87, 0.414], [5.672, 4.454, 0.795], [9.545, 9.961, 9.685], [4.629, 7.579, 8.111], [0.299, 9.953, 1.917], [4.803, 5.516, 5.559], [9.347, 7.756, 1.516], [7.032, 1.234, 9.638], [6.224, 8.196, 3.324], [2.151, 7.053, 8.2], [4.344, 6.268, 2.798], [8.684, 0.457, 7.267], [0.433, 3.741, 2.488], [4.12, 7.788, 5.096], [7.447, 9.377, 5.486], [9.094, 6.738, 9.168], [7.387, 6.407, 1.715], [4.121, 5.033, 9.128], [2.67, 4.636, 6.534], [6.376, 3.708, 8.81], [5.047, 1.15, 1.932], [1.05, 5.32, 10.01], [9.21, 7.311, 6.388], [1.36, 1.832, 5.951], [3.457, 1.562, 7.428], [0.176, 5.325, 7.533], [4.641, 9.182, 9.941], [3.182, 7.104, 0.29], [6.086, 0.396, 7.266], [5.372, 3.329, 6.312], [7.221, 8.518, 7.99], [0.079, 4.025, 5.515], [6.799, 5.725, 4.383], [9.398, 3.204, 8.257], [2.271, 3.991, 4.119], [3.75, 2.01, 4.934], [4.958, 10.327, 4.163], [1.695, 2.986, 9.439], [10.001, 0.759, 4.856]], "Si": [[2.861, 1.165, 5.969], [5.651, 4.847, 9.668], [7.365, 9.886, 6.975], [1.133, 5.099, 6.204]], "Ta": [[0.69, 2.471, 4.079], [2.495, 1.327, 9.258]]}}, "run_times": ["melt and quench on the learned potential PET-MAD-S 1.6 (with VASP's single points, to correct its pressure), 6 runs (99 to 102 atoms): 3,896 to 8,269 s each on 4 vCPUs (AMD EPYC, Intel Xeon).", "r²SCAN+rVV10 relaxation in VASP, 6 runs (99 to 102 atoms): 234 to 422 s each on 16 vCPUs (AMD EPYC, Intel Xeon).", "r²SCAN response to a field in VASP, 4 runs (99 to 102 atoms): 842 to 1,731 s each on 16 vCPUs (AMD EPYC, Intel Xeon).", "r²SCAN+rVV10 force constants in VASP, 4 runs (99 to 102 atoms): 622 to 831 s each on 16 vCPUs (AMD EPYC).", "r²SCAN+rVV10 elastic constants in VASP, 6 runs (99 to 102 atoms): 677 to 1,389 s each on 16 vCPUs (AMD EPYC, Intel Xeon).", "HSE06 levels in VASP, 4 runs (99 to 102 atoms): 103 to 144 s each on 16 vCPUs (AMD EPYC, Intel Xeon).", "r²SCAN optical spectrum in VASP, 4 runs (99 to 102 atoms): 473 to 544 s each on 16 vCPUs (AMD EPYC)."]}